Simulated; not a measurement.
{"formula": "SrGa2Al6", "space_group": "P4/mmm", "property": "plasma frequency and Fermi velocity", "method": {"name": "r²SCAN", "program": "The DFT code and BoltzTraP2 26.3.1", "known_error": "In our tests on 28 metals, its plasma frequencies missed the measured ones by 13% in the median and were mostly too high, most of all in the magnets Fe and FeSn, at 1.7 and 2.6 times the measured."}, "notes": ["BoltzTraP2 interpolated the bands from 765 irreducible k-points. The sums over the Fermi surface are at 300 K, without spin–orbit coupling. The plasma frequency is Drude's, unscreened. All electrons are taken to have one mean free path λ, which isn't calculated. Correlations that make electrons heavier are left out."], "structure": {"cell": {"a": 4.166, "c": 9.733}, "sites": [["Sr", "1a", 0, 0, 0], ["Ga", "2h", 0.5, 0.5, 0.1348], ["Al", "1b", 0, 0, 0.5], ["Al", "1d", 0.5, 0.5, 0.5], ["Al", "4i", 0, 0.5, 0.3015]], "relaxed_in": "r²SCAN", "starting_structure": "a calculated one from the Alexandria database"}, "values": {"plasma_frequency_eV": 6.18, "rms_fermi_velocity_1e5_m_per_s": 8.6, "resistivity_times_mean_free_path_1e-16_ohm_m2": 12.0, "lowest_plasma_frequency_eV": 3.62, "highest_plasma_frequency_eV": 7.12, "resistivity_times_mean_free_path_along_best_axis_1e-16_ohm_m2": 9.27, "resistivity_times_mean_free_path_along_worst_axis_1e-16_ohm_m2": 29.3}, "ground_state": {"method": "r²SCAN", "program": "dft", "energy_above_hull_meV_per_atom": 73, "magnetic_order": "none"}, "notes_on_the_results": {"notes": ["The plasma frequency is 7.12 eV in the ab plane and 3.62 along c, with a root mean square of 6.18. On their own k-mesh, these sums have 0.37 states per eV and atom at the Fermi level.", "The resistivity times λ is 9.27 × 10⁻¹⁶ Ω m² in the ab plane and 29.3 along c, with a harmonic mean of 12.0."]}, "run_times": {"this_property": ["r²SCAN single point with band energies (9 atoms, 256 k-points, bands at 56 k-points): 12 s on 4 vCPUs (AMD EPYC).", "r²SCAN single point with band energies, 6 runs (9 atoms, 256 k-points): from 6 s (bands at 126 k-points) to 8 s (bands at 320 k-points) on 16 vCPUs (AMD EPYC), summing to 43 s.", "BoltzTraP2, band interpolation and Boltzmann transport, 4 runs (9 atoms, 6 bands): from 12 s (56 irreducible k-points) to 14 s (765 irreducible k-points) on 4 vCPUs (AMD EPYC), summing to 51 s.", "Together these used 16 vCPU-minutes."]}}